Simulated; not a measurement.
{"formula": "La4SiAsSe2", "space_group": "P2/m", "property": "plasma frequency and Fermi velocity", "method": {"name": "r²SCAN+rVV10", "program": "The DFT code and BoltzTraP2 26.3.1", "known_error": "In our tests on 28 metals, its plasma frequencies missed the measured ones by 13% in the median and were mostly too high, most of all in the magnets Fe and FeSn, at 1.7 and 2.6 times the measured."}, "notes": ["BoltzTraP2 interpolated the bands from 666 irreducible k-points. The sums over the Fermi surface are at 300 K, without spin–orbit coupling. The plasma frequency is Drude's, unscreened. All electrons are taken to have one mean free path λ, which isn't calculated. Correlations that make electrons heavier are left out."], "structure": {"cell": {"a": 7.544, "b": 4.353, "c": 7.548, "beta": 109.47}, "sites": [["La", "2m", 0.2506, 0, 0.7607], ["La", "2n", 0.2448, 0.5, 0.2402], ["Si", "1a", 0, 0, 0], ["As", "1e", 0.5, 0.5, 0], ["Se", "1f", 0, 0.5, 0.5], ["Se", "1g", 0.5, 0, 0.5]], "relaxed_in": "r²SCAN+rVV10", "starting_structure": "a calculated one from the Alexandria database"}, "values": {"plasma_frequency_eV": 3.29, "rms_fermi_velocity_1e5_m_per_s": 6.67, "resistivity_times_mean_free_path_1e-16_ohm_m2": 30.5, "lowest_plasma_frequency_eV": 3.25, "highest_plasma_frequency_eV": 3.32, "resistivity_times_mean_free_path_along_best_axis_1e-16_ohm_m2": 29.9, "resistivity_times_mean_free_path_along_worst_axis_1e-16_ohm_m2": 31.2}, "ground_state": {"method": "r²SCAN+rVV10", "program": "dft", "energy_above_hull_meV_per_atom": 8, "magnetic_order": "none"}, "notes_on_the_results": {"notes": ["The plasma frequency is 3.32 eV along b, 3.29 at 11° from a and 3.25 at 11° from the normal to the ab plane, with a root mean square of 3.29. On their own k-mesh, these sums have 0.27 states per eV and atom at the Fermi level.", "The resistivity times λ is 29.9 × 10⁻¹⁶ Ω m² along b, 30.4 at 9° from the normal to the bc plane and 31.2 at 9° from c, with a harmonic mean of 30.5."]}, "run_times": {"this_property": ["r²SCAN+rVV10 single point with band energies, 5 runs (8 atoms, 224 k-points): from 15 s (bands at 250 k-points) to 26 s (bands at 666 k-points) on 16 vCPUs (AMD EPYC), summing to 92 s.", "BoltzTraP2, band interpolation and Boltzmann transport, 3 runs (8 atoms): from 3 s (3 bands, 100 irreducible k-points) to 4 s (2 bands, 666 irreducible k-points) on 4 vCPUs (AMD EPYC), summing to 10 s.", "Together these used 25 vCPU-minutes."]}}